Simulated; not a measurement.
{"material": "amorphous Ta₈₈Ba₁₂ oxide", "family": "optical oxide films and glasses", "design": {"base": "Ta", "second": "Ba", "second_percent": 12, "third": null, "third_percent": 0, "fourth": null, "fourth_percent": 0}, "nominal_atomic_percent": {"Ba": 3.61, "O": 69.88, "Ta": 26.51}, "method": "One cell of this glass, which learned potentials quenched from the melt and DFT then relaxed. One cell's values scatter about the glass's. Springs kept the hot anions from pairing. So fast a quench leaves more disorder than a real glass has, and the composition may really crystallise or unmix. VASP then calculated the cells in r²SCAN+rVV10 at one k-point, without spin. A cell counts as relaxed if no force is over 0.15 eV/Å. A learned potential proposes how the ions follow a strain or a field, and directions in which it slides are pinned. That can leave one cell's modulus a fifth too high. The moduli are Voigt's averages, an upper bound. Neighbours are counted within 1.32 times the cation's usual distance to its three nearest anions, and their means are over the cations. The mean bond length averages each kind of bond's median. The formation energy is from the elements' crystals and molecules, whose runs had their own cutoff and k-meshes, with no correction. The electrons' responses are plain r²SCAN's. The spectrum is of independent electrons on a finer mesh, with the empty bands raised by HSE06's shift. Tauc's line is fitted where α is 30,000 to 200,000 per cm, and no gap is given where it ends well below the cells' lowest transitions. The index is at 633 nm, from ε∞ in a finite field, with that spectrum's dispersion.", "check_against_measurements": {"summary": "Against measurements on dense films and bulk glasses of oxides and oxynitrides, this method's mean error, and its root-mean-square error in a change, were: density 1% low and 5% (45 cases); Young's modulus 18% low and 21% (29 cases); index 1% high and 3% (34 cases); dielectric constant κ 3% low and 37% (76 cases); Tauc gap 13% low and 23% (31 cases, and 1 with no value). Over amorphous materials of all sorts, they were 1% high and 2% for 50 bond lengths, and 1% high and 13% for 53 coordination numbers. No formation energy or thermal conductivity was compared.", "properties": {"density": {"bar": "met", "least_change_taken_as_resolved": "12%"}, "Young's modulus": {"bar": "missed, with an error in a change of 21% (23% among films), against a bar of 11% and 64% for predicting no change", "least_change_taken_as_resolved": "26%"}, "refractive index": {"bar": "missed, with an error in a change of 4.1% among films, against a bar of 3.5% and 19% for predicting no change", "least_change_taken_as_resolved": "7%"}, "dielectric constant κ": {"bar": "missed, with an error in a change of 37% (45% among films), against a bar of 15% and 90% for predicting no change", "least_change_taken_as_resolved": "57%"}, "Tauc gap": {"bar": "missed, with an error in a change of 23%, against a bar of 9% and 39% for predicting no change", "least_change_taken_as_resolved": "26%"}, "mean bond length": {"bar": "missed, with an error in a change of 2.7% among films, against a bar of 2% and 22% for predicting no change", "least_change_taken_as_resolved": "4%"}, "mean coordination number": {"bar": "missed, with an error in a change of 13% (15% among films), against a bar of 10% and 69% for predicting no change", "least_change_taken_as_resolved": "17%"}}}, "atoms_in_the_cell": {"Ba": 4, "O": 69, "Ta": 26}, "density_g_per_cm3": 7.148, "youngs_modulus_gpa": 80.494, "mean_coordination": 5.8, "mean_bond_length_angstrom": 2.109, "formation_energy_ev_per_atom": -3.071, "bulk_modulus_gpa": 62.608, "shear_modulus_gpa": 31.303, "failures": [], "structure_from_the_learned_potential": {"cubic_cell_side_angstrom": 11.412, "positions_angstrom": {"Ba": [[10.252, 9.637, 4.573], [6.528, 6.339, 5.938], [8.098, 2.879, 8.056], [0.275, 2.993, 10.577]], "O": [[5.016, 2.661, 8.15], [3.965, 1.218, 1.496], [6.563, 3.607, 10.523], [4.634, 10.501, 7.133], [6.679, 10.721, 11.09], [9.95, 7.796, 8.788], [1.846, 9.858, 0.598], [7.78, 10.747, 8.049], [5.385, 10.374, 4.747], [3.949, 7.972, 8.048], [3.138, 8.778, 2.975], [7.693, 8.637, 9.646], [11.008, 0.634, 5.75], [7.827, 10.574, 5.181], [10.477, 2.806, 3.764], [0.747, 8.052, 4.357], [1.401, 8.511, 8.5], [4.569, 5.105, 9.414], [3.241, 10.792, 9.244], [6.882, 8.677, 6.991], [4.88, 1.159, 10.415], [9.123, 3.625, 10.555], [8.607, 4.528, 2.147], [1.635, 2.305, 2.923], [9.073, 4.733, 6.37], [4.209, 6.743, 1.446], [9.286, 2.107, 1.23], [11.347, 4.842, 1.644], [7.295, 5.571, 8.567], [7.359, 5.594, 0.444], [2.075, 0.246, 4.555], [0.058, 0.61, 0.466], [2.75, 7.464, 10.817], [7.566, 8.297, 3.474], [6.797, 1.956, 1.046], [4.205, 6.749, 4.349], [9.751, 7.083, 1.533], [1.444, 7.24, 1.628], [4.833, 3.875, 2.209], [6.458, 5.886, 3.142], [6.433, 3.794, 5.943], [4.595, 9.261, 0.324], [3.464, 1.226, 6.831], [9.212, 6.101, 3.905], [11.068, 0.302, 3.118], [0.001, 5.748, 10.435], [2.159, 6.355, 5.767], [3.671, 4.031, 5.919], [5.839, 10.761, 2.17], [0.021, 8.203, 10.901], [9.923, 10.11, 0.736], [11.394, 10.702, 9.452], [1.963, 5.914, 8.732], [9.104, 7.632, 6.301], [10.007, 10.001, 7.23], [7.245, 8.07, 1.061], [0.058, 5.199, 4.586], [10.487, 1.626, 8.334], [8.448, 11.004, 2.706], [11.268, 6.169, 7.319], [6.346, 1.12, 6.514], [1.164, 2.989, 5.545], [1.511, 10.911, 7.267], [5.507, 7.267, 10.275], [2.503, 3.551, 0.497], [2.929, 9.356, 5.786], [2.302, 2.14, 9.315], [4.517, 1.585, 4.589], [2.767, 4.69, 3.345]], "Ta": [[6.338, 5.443, 10.065], [11.127, 0.076, 7.621], [0.255, 7.047, 8.966], [6.956, 10.089, 3.502], [3.067, 8.475, 1.082], [7.965, 6.633, 2.2], [11.394, 6.67, 0.71], [5.064, 2.669, 6.237], [2.84, 9.63, 7.862], [8.555, 8.866, 7.941], [0.61, 1.563, 4.381], [5.613, 0.624, 0.674], [0.159, 10.206, 11.188], [2.527, 7.953, 4.617], [2.099, 4.621, 5.111], [6.533, 10.653, 6.636], [3.182, 2.867, 1.965], [3.776, 1.307, 8.879], [10.09, 6.072, 5.845], [6.424, 8.848, 11.032], [9.906, 0.424, 1.681], [3.753, 0.047, 5.351], [4.585, 5.668, 2.834], [3.516, 6.674, 9.335], [10.301, 4.515, 3.139], [7.955, 3.516, 0.5]]}}, "structure_relaxed_by_dft": {"cubic_cell_side_angstrom": 11.388, "positions_angstrom": {"Ba": [[10.179, 9.583, 4.505], [6.398, 6.384, 5.987], [8.05, 2.84, 8.093], [0.366, 3.006, 10.39]], "O": [[4.964, 2.561, 8.182], [3.89, 1.262, 1.297], [6.599, 3.609, 10.446], [4.583, 10.666, 7.265], [6.926, 10.682, 11.297], [9.925, 7.787, 8.768], [1.837, 9.903, 0.625], [7.803, 10.774, 8.041], [5.348, 10.355, 4.851], [3.945, 7.855, 7.921], [3.218, 8.837, 2.944], [7.689, 8.649, 9.628], [11.037, 0.602, 5.694], [7.791, 10.595, 5.181], [10.451, 2.814, 3.775], [0.79, 8.151, 4.245], [1.348, 8.408, 8.364], [4.606, 5.085, 9.351], [3.187, 10.512, 9.322], [6.833, 8.72, 7.0], [5.06, 0.831, 10.239], [9.164, 3.555, 10.613], [8.59, 4.533, 2.156], [1.622, 2.295, 2.833], [9.006, 4.626, 6.347], [4.247, 6.808, 1.418], [9.122, 2.055, 1.337], [11.38, 4.853, 1.69], [7.352, 5.652, 8.581], [7.333, 5.569, 0.473], [2.073, 0.249, 4.464], [11.306, 0.634, 0.346], [2.813, 7.575, 10.746], [7.498, 8.249, 3.509], [6.665, 1.976, 1.013], [4.181, 6.756, 4.311], [9.754, 7.069, 1.588], [1.517, 7.267, 1.601], [4.798, 3.894, 2.122], [6.433, 5.835, 3.165], [6.369, 3.864, 6.058], [4.645, 9.409, 0.31], [3.355, 1.319, 6.772], [9.17, 6.086, 3.936], [10.997, 0.316, 3.062], [11.34, 5.707, 10.471], [2.114, 6.436, 5.729], [3.639, 4.114, 5.965], [5.729, 10.824, 2.294], [0.085, 8.157, 10.85], [9.962, 9.975, 0.776], [11.305, 10.59, 9.373], [1.954, 5.86, 8.798], [9.036, 7.573, 6.33], [9.986, 9.961, 7.131], [7.228, 8.013, 1.087], [0.041, 5.231, 4.609], [10.525, 1.616, 8.27], [8.392, 10.88, 2.681], [11.188, 6.032, 7.374], [6.334, 1.179, 6.49], [1.192, 3.002, 5.457], [1.566, 10.906, 7.262], [5.494, 7.278, 10.27], [2.464, 3.667, 0.418], [2.998, 9.384, 5.771], [2.378, 1.79, 9.415], [4.511, 1.642, 4.584], [2.763, 4.698, 3.329]], "Ta": [[6.356, 5.468, 10.054], [11.135, 0.047, 7.57], [0.224, 6.983, 8.988], [6.893, 10.06, 3.544], [3.105, 8.545, 1.048], [7.945, 6.604, 2.24], [0.01, 6.66, 0.754], [4.996, 2.711, 6.281], [2.81, 9.509, 7.832], [8.55, 8.86, 7.909], [0.595, 1.571, 4.309], [5.587, 0.547, 0.667], [0.161, 10.179, 11.137], [2.555, 8.008, 4.568], [2.085, 4.675, 5.095], [6.513, 10.701, 6.661], [3.144, 2.9, 1.855], [3.835, 1.028, 8.795], [10.015, 5.995, 5.886], [6.466, 8.867, 11.04], [9.818, 0.368, 1.639], [3.708, 0.111, 5.342], [4.572, 5.679, 2.788], [3.543, 6.646, 9.31], [10.28, 4.525, 3.146], [7.921, 3.488, 0.519]]}}, "run_times": ["melt and quench on the learned potential PET-MAD-S 1.6 (with VASP's single points, to correct its pressure), 6 runs (97 to 99 atoms): 5,496 to 9,521 s each on 4 vCPUs (AMD EPYC, Intel Xeon).", "r²SCAN+rVV10 relaxation in VASP, 6 runs (97 to 99 atoms): 676 to 3,163 s each on 16 vCPUs (AMD EPYC, Intel Xeon).", "r²SCAN response to a field in VASP, 4 runs (97 to 99 atoms): 1,337 to 3,499 s each on 16 vCPUs (AMD EPYC, Intel Xeon).", "r²SCAN+rVV10 force constants in VASP, 4 runs (97 to 99 atoms): 675 to 1,229 s each on 16 vCPUs (AMD EPYC, Intel Xeon).", "r²SCAN+rVV10 elastic constants in VASP, 6 runs (97 to 99 atoms): 897 to 1,403 s each on 16 vCPUs (AMD EPYC, Intel Xeon).", "HSE06 levels in VASP, 4 runs (97 to 99 atoms): 279 to 482 s each on 16 vCPUs (AMD EPYC, Intel Xeon).", "r²SCAN optical spectrum in VASP, 4 runs (97 to 99 atoms): 706 to 987 s each on 16 vCPUs (AMD EPYC)."]}